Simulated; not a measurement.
{"material": "amorphous SiO₂/largely crystalline HfO₂ with an oxide layer of 50% Al and 50% Ca, at 3.6×10¹⁴ cations/cm²", "family": "thinner and thicker dipole layers between amorphous silica and largely crystalline hafnia", "design": {"dopant": "Al", "codopant": "Ca", "share": 50, "cations": 4}, "added_cations_1e14_per_cm2": {"Al": 1.81, "Ca": 1.81}, "method": "Learned potentials made this structure. NEP89 quenched the two films, and PET-MAD relaxed them, and then, with every mass set to 25 u, melted the middle of the stack at 5000 K, held it at 3200 K for 4.5 ps, cooled it to 1400 K in 9 ps and then to 100 K, and relaxed it. r²SCAN at 500 eV (PAW, Γ point, dipole correction) then relaxed it for up to 12 steps, towards 0.12 eV/Å. Atoms tagged 0 stayed where the potentials put them, and those tagged 2 moved as one body. The undoped stacks' and crystalline oxides' values were calculated beforehand in the DFT code, with the same PAW files. A threshold shift is the vacuum step of a blank, which is the same stack with a layer of HfO₂, less this stack's. The blank's layer has as many cations as this one. What HSE06 adds to the blank is taken from a blank with eight. No cell was tested for whether bonds still join the silica to the hafnia.", "check_against_measurements": "At this dose the method failed its check. With La, Al and Y, mean shifts from the blank were 0.165 V off, where predicting no shift gives 0.166, though the three came out in the measured order. From the stack with no layer, which wasn't the check's zero, they were 0.05 V off. The measured values were interpolated or scaled from other doses, and the other elements and quantities are unchecked at this one. Measured with Al alone, in other stacks: +40 mV for each 10¹⁴/cm² (Suarez-Segovia et al., IEEE Electron Device Letters), and +0.12 V for 0.56 nm of its oxide (Zheng et al., IEEE Transactions on Electron Devices, 2022). No measured shift was compared for Ca.", "limits": "There is no silicon channel, gate metal or fixed charge, and the layer was put at the interface by hand. The potentials have no explicit long-range electrostatics. PET-MAD's energies favour large dipoles more than r²SCAN's do, so it probably exaggerates differences between layers. The slab's free faces can set its gap. The melt's height is fixed by an assumed volume for each oxide, which the added thickness mostly repeats.", "note": "This is one small glass. Its step scatters from glass to glass by 0.6 to 1.2 V, depending on the layer, so only the mean of many is a prediction. A state's shares are as the DFT code divides it among the atoms, and another division would give other shares.", "zero_of_the_shifts": "The blank only adds HfO₂ to HfO₂, which should shift nothing, yet its vacuum step lies 0.21 ± 0.05 V from that of the stack with no layer, for an unknown cause. So the zero of these shifts is unsure by about that much, and those from the blank were mostly more negative than the measured ones.", "threshold_shift_of_all_cells_V": {"mean": -0.305, "standard_error": 0.076, "cells": 128, "mean_from_the_stack_with_no_layer": -0.091}, "r2SCAN": {"vacuum_step_hafnia_less_silica_eV": -1.524, "slab_gap_eV": 4.332, "highest_filled_state_shares": {"O": 0.95, "Si": 0.01, "Hf": 0.01, "Al": 0.02, "Ca": 0.01}, "lowest_empty_state_shares": {"O": 0.39, "Si": 0.0, "Hf": 0.61, "Al": 0.0, "Ca": 0.0}, "threshold_shift_V": -0.396, "largest_force_left_eV_per_angstrom": 0.145, "dopants": {"Al": {"effective_coordination_number": 3.88, "oxygen_bond_angstrom": 1.747, "share_of_its_oxygens_on_Si": 0.5, "share_of_its_oxygens_on_Hf": 0.5}, "Ca": {"effective_coordination_number": 5.66, "oxygen_bond_angstrom": 2.44, "share_of_its_oxygens_on_Si": 0.42, "share_of_its_oxygens_on_Hf": 0.75}}, "Si_O_Si_bridges": 43, "oxygens_on_one_Si": 10, "O_O_bonds": 0}, "structure_from_the_learned_potentials": {"cell_angstrom": [10.5, 10.5, 27.0], "elements": "O O O O O O O O Si O Si O O O Si O Si O O Si O Si O O Si Si Si O O O Si O O O Si O Si O O O Si O O O O O O O O Si Si Si Si O Si O O O O Si O O Si O Si O Si O O O Si Si Hf O O Hf Hf O O O O Hf O O O O O Hf O Hf O O O O Hf O O Hf O Hf O Hf O O O O O O Hf O O O O Hf Hf Hf O Hf O O Hf O O O Hf O Hf O O O Hf Hf O O Hf O Hf O O O Hf O Hf O O Al O Al O O Ca Ca O", "tags": "001010101101101100101000000111100101010101101000101000101111001110101011212122221212212111121121211212122211222212112122112122122122112111121211111111111", "positions_angstrom": [[5.346, 7.885, 5.323], [6.791, 5.822, 5.723], [7.501, 8.951, 12.292], [0.037, 2.566, 6.539], [6.185, 7.561, 9.776], [3.437, 4.273, 7.958], [0.612, 6.574, 14.31], [1.665, 0.792, 5.57], [3.765, 9.317, 11.021], [10.279, 2.657, 11.002], [1.586, 2.216, 6.333], [7.193, 4.989, 9.594], [10.071, 8.986, 10.866], [2.336, 8.826, 7.069], [7.438, 0.414, 9.379], [1.82, 3.589, 9.795], [7.77, 0.373, 6.171], [4.191, 5.452, 5.699], [7.982, 3.514, 12.188], [1.474, 7.513, 7.545], [5.475, 2.519, 11.649], [8.383, 5.905, 5.993], [7.542, 0.557, 7.767], [5.347, 9.317, 7.519], [9.937, 8.491, 5.783], [5.214, 8.133, 8.634], [2.143, 9.734, 5.708], [0.919, 4.647, 12.106], [4.729, 8.719, 12.2], [4.004, 8.7, 9.559], [10.353, 1.708, 14.05], [5.153, 6.782, 7.718], [8.458, 3.424, 7.858], [5.96, 5.629, 11.645], [2.932, 2.97, 8.772], [3.82, 0.426, 11.252], [5.375, 6.476, 6.121], [5.936, 7.57, 14.198], [8.534, 5.994, 7.618], [2.2, 9.015, 11.36], [9.028, 3.075, 6.36], [8.162, 1.485, 10.356], [9.91, 4.822, 9.647], [8.937, 9.77, 5.872], [0.703, 6.996, 11.719], [9.098, 7.178, 5.246], [3.725, 9.862, 5.267], [1.899, 6.135, 6.766], [1.409, 1.454, 13.639], [8.52, 4.809, 8.728], [6.109, 8.839, 13.175], [2.922, 4.879, 6.527], [5.168, 9.394, 5.89], [10.449, 7.977, 7.237], [8.476, 8.601, 10.998], [0.84, 8.941, 5.004], [5.898, 0.491, 9.84], [10.16, 3.206, 14.743], [7.955, 9.434, 9.712], [0.499, 4.035, 10.631], [6.382, 10.398, 5.457], [2.355, 1.893, 7.719], [0.968, 8.152, 10.682], [4.179, 2.334, 9.469], [8.845, 2.271, 11.599], [8.192, 1.866, 5.663], [4.887, 1.485, 10.619], [2.261, 3.598, 5.735], [1.424, 7.554, 9.208], [8.988, 4.465, 5.508], [1.29, 6.067, 12.881], [6.867, 6.298, 10.514], [4.03, 2.191, 21.571], [1.766, 9.145, 16.073], [2.741, 3.944, 21.941], [5.838, 7.477, 16.302], [1.365, 3.943, 20.471], [0.242, 9.193, 20.175], [8.022, 5.686, 19.981], [8.017, 9.188, 19.98], [8.307, 6.979, 10.895], [4.027, 9.191, 21.572], [5.872, 10.218, 13.974], [5.496, 5.692, 20.174], [5.181, 7.441, 21.992], [6.861, 3.932, 18.396], [2.768, 9.191, 19.989], [4.234, 5.309, 14.169], [1.835, 5.526, 16.43], [0.454, 4.003, 16.567], [9.831, 8.722, 16.991], [7.986, 7.44, 21.933], [9.05, 3.585, 17.168], [5.842, 4.212, 13.819], [1.364, 7.444, 20.473], [9.892, 5.912, 17.003], [2.736, 0.441, 21.943], [3.199, 9.168, 17.728], [1.8, 7.486, 18.132], [4.032, 5.691, 21.569], [6.762, 0.403, 18.384], [6.616, 3.943, 20.466], [4.149, 0.59, 17.594], [10.427, 7.444, 21.996], [5.183, 3.942, 21.994], [2.738, 7.444, 21.945], [3.017, 3.87, 14.46], [1.347, 3.741, 18.36], [9.275, 9.191, 21.564], [2.772, 5.695, 19.988], [0.245, 2.194, 20.175], [5.491, 9.194, 20.176], [7.094, 5.793, 16.146], [9.277, 2.192, 21.565], [5.508, 0.379, 15.852], [0.324, 0.018, 16.806], [5.178, 0.443, 21.996], [2.974, 2.227, 17.939], [7.985, 0.444, 21.929], [10.425, 0.442, 21.993], [0.708, 7.242, 16.256], [6.909, 9.281, 16.309], [7.988, 3.945, 21.942], [4.438, 7.509, 18.042], [6.608, 0.443, 20.464], [8.019, 2.2, 19.981], [8.076, 9.351, 17.89], [0.248, 5.694, 20.18], [10.43, 3.941, 21.995], [1.668, 0.354, 18.321], [1.362, 0.443, 20.471], [9.277, 5.69, 21.567], [2.892, 6.285, 13.055], [7.2, 7.428, 18.204], [6.611, 7.443, 20.463], [3.98, 3.898, 17.856], [3.294, 5.775, 17.823], [6.818, 1.947, 16.086], [4.352, 9.041, 16.011], [2.77, 2.189, 19.989], [8.062, 5.495, 17.799], [5.493, 2.194, 20.176], [7.753, 2.151, 17.846], [9.24, 0.644, 17.869], [10.006, 0.594, 15.164], [2.579, 2.241, 14.677], [1.684, 2.219, 16.3], [6.28, 3.955, 12.142], [4.332, 6.077, 15.989], [9.219, 1.402, 12.921], [7.764, 3.753, 14.831], [3.094, 9.678, 14.061], [3.86, 1.114, 14.932]]}, "structure_after_r2SCAN": {"cell_angstrom": [10.5, 10.5, 27.0], "elements": "O O O O O O O O Si O Si O O O Si O Si O O Si O Si O O Si Si Si O O O Si O O O Si O Si O O O Si O O O O O O O O Si Si Si Si O Si O O O O Si O O Si O Si O Si O O O Si Si Hf O O Hf Hf O O O O Hf O O O O O Hf O Hf O O O O Hf O O Hf O Hf O Hf O O O O O O Hf O O O O Hf Hf Hf O Hf O O Hf O O O Hf O Hf O O O Hf Hf O O Hf O Hf O O O Hf O Hf O O Al O Al O O Ca Ca O", "tags": "001010101101101100101000000111100101010101101000101000101111001110101011212122221212212111121121211212122211222212112122112122122122112111121211111111111", "positions_angstrom": [[5.346, 7.885, 5.323], [6.791, 5.822, 5.723], [7.42, 8.791, 12.178], [0.037, 2.566, 6.539], [6.006, 7.407, 9.866], [3.437, 4.273, 7.958], [0.641, 6.192, 14.175], [1.665, 0.792, 5.57], [3.686, 9.184, 10.982], [10.316, 2.45, 10.612], [1.586, 2.216, 6.333], [7.129, 4.87, 9.524], [9.986, 8.736, 10.837], [2.336, 8.826, 7.069], [7.409, 0.191, 9.323], [1.843, 3.649, 9.749], [7.77, 0.373, 6.171], [4.191, 5.452, 5.699], [8.179, 3.149, 12.094], [1.474, 7.513, 7.545], [5.609, 2.249, 11.58], [8.383, 5.905, 5.993], [7.542, 0.557, 7.767], [5.347, 9.317, 7.519], [9.937, 8.491, 5.783], [5.214, 8.133, 8.634], [2.143, 9.734, 5.708], [0.802, 4.367, 12.056], [4.641, 8.49, 12.126], [3.944, 8.672, 9.489], [10.718, 1.24, 13.83], [5.153, 6.782, 7.718], [8.458, 3.424, 7.858], [5.908, 5.294, 11.624], [2.932, 2.97, 8.772], [3.824, 0.28, 11.229], [5.375, 6.476, 6.121], [5.959, 7.144, 13.953], [8.534, 5.994, 7.618], [2.126, 8.891, 11.328], [9.028, 3.075, 6.36], [8.21, 1.107, 10.358], [9.88, 4.811, 9.652], [8.937, 9.77, 5.872], [0.766, 6.746, 11.618], [9.098, 7.178, 5.246], [3.725, 9.862, 5.267], [1.899, 6.135, 6.766], [1.803, 0.954, 13.502], [8.52, 4.809, 8.728], [6.058, 8.517, 13.064], [2.922, 4.879, 6.527], [5.168, 9.394, 5.89], [10.449, 7.977, 7.237], [8.389, 8.382, 10.905], [0.84, 8.941, 5.004], [5.861, 0.318, 9.74], [10.486, 2.721, 14.515], [7.868, 9.159, 9.562], [0.46, 3.914, 10.525], [6.382, 10.398, 5.457], [2.355, 1.893, 7.719], [0.93, 7.985, 10.66], [4.134, 2.273, 9.509], [9.045, 1.944, 11.434], [8.192, 1.866, 5.663], [4.879, 1.316, 10.55], [2.261, 3.598, 5.735], [1.421, 7.472, 9.183], [8.988, 4.465, 5.508], [1.33, 5.763, 12.753], [6.728, 6.11, 10.499], [4.299, 1.558, 21.314], [1.993, 8.571, 15.899], [3.01, 3.311, 21.684], [6.015, 6.883, 16.099], [1.633, 3.31, 20.214], [0.511, 8.56, 19.917], [8.291, 5.053, 19.723], [8.285, 8.555, 19.722], [8.186, 6.766, 10.87], [4.295, 8.558, 21.314], [5.757, 9.816, 13.97], [5.764, 5.059, 19.916], [5.449, 6.808, 21.735], [7.108, 3.316, 18.147], [3.037, 8.558, 19.731], [4.453, 4.945, 13.818], [2.042, 4.968, 16.118], [0.679, 3.476, 16.368], [10.049, 8.175, 16.74], [8.255, 6.807, 21.675], [9.262, 3.025, 16.879], [6.116, 3.854, 13.718], [1.632, 6.811, 20.216], [10.12, 5.353, 16.881], [3.004, -0.192, 21.685], [3.406, 8.514, 17.58], [2.008, 6.854, 17.946], [4.301, 5.058, 21.312], [6.996, -0.204, 18.07], [6.884, 3.31, 20.209], [4.43, -0.127, 17.676], [10.696, 6.811, 21.739], [5.451, 3.309, 21.736], [3.007, 6.811, 21.687], [3.333, 3.406, 14.083], [1.665, 3.224, 18.118], [9.544, 8.558, 21.306], [3.041, 5.062, 19.73], [0.513, 1.56, 19.918], [5.76, 8.56, 19.919], [7.326, 5.267, 15.906], [9.546, 1.559, 21.307], [5.766, -0.192, 15.971], [0.556, -0.529, 16.543], [5.447, -0.191, 21.738], [3.257, 1.551, 17.613], [8.254, -0.189, 21.671], [10.694, -0.191, 21.735], [0.893, 6.702, 16.096], [7.154, 8.663, 16.052], [8.257, 3.311, 21.684], [4.646, 6.819, 17.821], [6.877, -0.19, 20.206], [8.288, 1.567, 19.723], [8.319, 8.727, 17.633], [0.516, 5.061, 19.922], [10.698, 3.308, 21.737], [1.89, -0.233, 18.061], [1.63, -0.19, 20.214], [9.545, 5.057, 21.309], [2.929, 5.924, 12.903], [7.405, 6.835, 17.982], [6.88, 6.81, 20.205], [4.241, 3.242, 17.538], [3.491, 5.084, 17.544], [7.092, 1.359, 15.878], [4.574, 8.5, 15.918], [3.039, 1.556, 19.732], [8.269, 4.906, 17.555], [5.761, 1.56, 19.918], [8.05, 1.568, 17.602], [9.482, 0.042, 17.62], [10.305, 0.077, 14.874], [2.884, 1.852, 14.562], [1.83, 1.714, 16.096], [6.488, 3.633, 12.04], [4.527, 5.508, 15.705], [9.631, 1.041, 12.64], [7.986, 3.185, 14.625], [3.326, 9.345, 14.062], [4.049, 0.811, 15.33]]}, "run_times": ["melt and quench of 2 cells with the learned potential PET-MAD, 64 runs (153 atoms): 3,004 to 7,152 s each on 4 vCPUs (AMD EPYC).", "r²SCAN relaxation, 128 runs (153 atoms): 80 to 699 s each on 16 vCPUs (AMD EPYC, Intel Xeon).", "HSE06 single point, 4 runs (153 atoms): 375 to 753 s each on 16 vCPUs (AMD EPYC, Intel Xeon)."]}